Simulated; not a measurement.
{"material": "amorphous Hf₄₁Al₂₄Zr₂₄Si₁₁ oxide", "family": "amorphous high-κ oxides", "design": {"base": "Hf", "second": "Al", "second_percent": 24, "third": "Si", "third_percent": 11, "fourth": "Zr", "fourth_percent": 24, "nitrogen": 0}, "nominal_atomic_percent": {"Al": 8.33, "Hf": 14.24, "O": 65.28, "Si": 3.82, "Zr": 8.33}, "method": "One cell of this glass, which learned potentials quenched from the melt and DFT then relaxed. One cell's values scatter about the glass's. Springs kept the hot anions from pairing. So fast a quench leaves more disorder than a real glass has, and the composition may really crystallise or unmix. VASP then calculated the cells in r²SCAN+rVV10 at one k-point, without spin. A cell counts as relaxed if no force is over 0.15 eV/Å. A learned potential proposes how the ions follow a strain or a field, and directions in which it slides are pinned. That can leave one cell's modulus a fifth too high. The moduli are Voigt's averages, an upper bound. Neighbours are counted within 1.32 times the cation's usual distance to its three nearest anions, and their means are over the cations. The mean bond length averages each kind of bond's median. The formation energy is from the elements' crystals and molecules, whose runs had their own cutoff and k-meshes, with no correction. The electrons' responses are plain r²SCAN's. The spectrum is of independent electrons on a finer mesh, with the empty bands raised by HSE06's shift. Tauc's line is fitted where α is 30,000 to 200,000 per cm, and no gap is given where it ends well below the cells' lowest transitions. The index is at 633 nm, from ε∞ in a finite field, with that spectrum's dispersion.", "check_against_measurements": {"summary": "Against measurements on dense films and bulk glasses of oxides and oxynitrides, this method's mean error, and its root-mean-square error in a change, were: density 1% low and 5% (45 cases); Young's modulus 18% low and 21% (29 cases); index 1% high and 3% (34 cases); dielectric constant κ 3% low and 37% (76 cases); Tauc gap 13% low and 23% (31 cases, and 1 with no value). Over amorphous materials of all sorts, they were 1% high and 2% for 50 bond lengths, and 1% high and 13% for 53 coordination numbers. No formation energy or thermal conductivity was compared.", "properties": {"density": {"bar": "met", "least_change_taken_as_resolved": "12%"}, "Young's modulus": {"bar": "missed, with an error in a change of 21% (23% among films), against a bar of 11% and 64% for predicting no change", "least_change_taken_as_resolved": "26%"}, "refractive index": {"bar": "missed, with an error in a change of 4.1% among films, against a bar of 3.5% and 19% for predicting no change", "least_change_taken_as_resolved": "7%"}, "dielectric constant κ": {"bar": "missed, with an error in a change of 37% (45% among films), against a bar of 15% and 90% for predicting no change", "least_change_taken_as_resolved": "57%"}, "Tauc gap": {"bar": "missed, with an error in a change of 23%, against a bar of 9% and 39% for predicting no change", "least_change_taken_as_resolved": "26%"}, "mean bond length": {"bar": "missed, with an error in a change of 2.7% among films, against a bar of 2% and 22% for predicting no change", "least_change_taken_as_resolved": "4%"}, "mean coordination number": {"bar": "missed, with an error in a change of 13% (15% among films), against a bar of 10% and 69% for predicting no change", "least_change_taken_as_resolved": "17%"}}}, "atoms_in_the_cell": {"Al": 8, "Hf": 14, "O": 64, "Si": 4, "Zr": 8}, "density_g_per_cm3": 6.252, "youngs_modulus_gpa": 129.529, "mean_coordination": 5.559, "mean_bond_length_angstrom": 2.011, "formation_energy_ev_per_atom": -3.498, "static_dielectric_constant": 14.058, "refractive_index": 1.946, "tauc_gap_ev": 5.623, "bulk_modulus_gpa": 101.249, "shear_modulus_gpa": 50.331, "electronic_dielectric_constant": 3.69, "hse06_gap_between_levels_at_gamma_ev": 5.557, "failures": [], "structure_from_the_learned_potential": {"cubic_cell_side_angstrom": 10.698, "positions_angstrom": {"Al": [[10.319, 7.443, 0.622], [9.06, 8.424, 4.646], [3.951, 1.434, 5.173], [2.479, 1.688, 0.658], [7.749, 3.906, 9.216], [0.888, 0.52, 5.034], [8.033, 2.198, 0.804], [6.887, 6.375, 4.444]], "Hf": [[4.91, 4.105, 0.516], [4.789, 3.103, 7.533], [5.494, 0.415, 1.953], [7.622, 3.926, 5.936], [4.371, 7.635, 1.352], [5.677, 3.298, 3.535], [7.153, 7.974, 7.009], [1.737, 1.043, 7.946], [4.819, 10.499, 9.569], [3.266, 9.16, 6.633], [0.446, 4.626, 9.43], [6.958, 8.315, 10.155], [8.151, 0.786, 4.71], [5.406, 9.063, 4.423]], "O": [[7.75, 6.125, 6.142], [8.973, 0.88, 1.401], [6.328, 7.236, 1.117], [4.411, 10.484, 5.542], [6.458, 9.66, 8.559], [0.553, 8.642, 8.306], [7.294, 8.121, 4.748], [8.094, 5.903, 3.312], [7.395, 10.264, 6.248], [0.799, 3.226, 8.026], [0.271, 1.524, 6.454], [3.196, 1.984, 6.987], [3.993, 0.71, 0.516], [4.513, 8.527, 10.263], [4.182, 5.92, 0.168], [8.516, 8.155, 8.628], [1.132, 9.924, 3.822], [0.594, 3.767, 0.487], [1.923, 6.182, 4.578], [5.253, 7.003, 3.78], [5.289, 2.568, 5.614], [2.559, 7.237, 2.001], [6.765, 3.869, 7.735], [6.331, 2.273, 1.496], [3.241, 3.189, 1.326], [4.588, 9.336, 2.545], [1.614, 10.236, 6.384], [10.139, 1.203, 4.138], [4.431, 1.671, 3.347], [1.375, 1.418, 2.001], [2.152, 5.639, 8.888], [9.022, 9.819, 3.67], [9.356, 8.587, 6.38], [3.697, 4.239, 3.883], [0.356, 4.107, 3.094], [9.247, 4.732, 9.112], [8.808, 3.703, 1.462], [6.827, 4.615, 10.516], [4.209, 5.184, 6.885], [1.321, 3.876, 5.467], [6.532, 0.002, 3.661], [5.576, 1.439, 8.507], [8.582, 7.584, 0.433], [2.261, 1.583, 4.605], [5.86, 4.771, 2.167], [8.138, 1.959, 6.51], [2.82, 7.626, 7.915], [10.352, 7.316, 4.2], [9.448, 10.562, 8.292], [7.989, 2.2, 9.705], [1.758, 1.429, 9.827], [5.203, 8.085, 6.35], [6.156, 7.011, 8.68], [0.233, 8.746, 1.637], [6.418, 10.171, 0.384], [6.048, 4.852, 4.886], [0.421, 6.801, 9.881], [4.378, 4.053, 9.239], [3.277, 10.343, 8.337], [0.465, 6.319, 7.174], [7.536, 2.733, 4.165], [10.037, 5.872, 1.438], [9.675, 4.047, 6.109], [3.206, 8.216, 4.792]], "Si": [[10.326, 4.29, 1.671], [1.27, 7.103, 8.422], [9.732, 9.012, 7.921], [0.31, 3.13, 6.475]], "Zr": [[1.52, 8.007, 3.452], [2.112, 3.048, 3.262], [3.922, 5.943, 4.989], [0.168, 5.68, 5.34], [10.432, 0.006, 2.349], [7.605, 0.733, 8.003], [7.767, 5.772, 1.397], [4.192, 6.159, 8.763]]}}, "structure_relaxed_by_dft": {"cubic_cell_side_angstrom": 10.676, "positions_angstrom": {"Al": [[10.3, 7.42, 0.613], [9.049, 8.416, 4.635], [3.949, 1.433, 5.177], [2.46, 1.692, 0.669], [7.728, 3.917, 9.189], [0.888, 0.51, 5.018], [8.002, 2.201, 0.8], [6.879, 6.364, 4.431]], "Hf": [[4.902, 4.079, 0.521], [4.765, 3.102, 7.517], [5.469, 0.416, 1.948], [7.607, 3.922, 5.92], [4.371, 7.609, 1.358], [5.657, 3.302, 3.528], [7.143, 7.964, 7.001], [1.713, 1.011, 7.941], [4.802, 10.485, 9.552], [3.259, 9.134, 6.615], [0.446, 4.61, 9.415], [6.94, 8.303, 10.135], [8.138, 0.797, 4.686], [5.41, 9.058, 4.413]], "O": [[7.744, 6.112, 6.126], [8.929, 0.885, 1.414], [6.328, 7.245, 1.136], [4.406, 10.46, 5.538], [6.439, 9.644, 8.537], [0.563, 8.627, 8.298], [7.289, 8.105, 4.738], [8.092, 5.868, 3.317], [7.372, 10.238, 6.228], [0.807, 3.211, 8.011], [0.27, 1.505, 6.439], [3.182, 1.966, 6.983], [3.971, 0.712, 0.519], [4.521, 8.508, 10.243], [4.193, 5.909, 0.169], [8.502, 8.162, 8.614], [1.125, 9.9, 3.805], [0.593, 3.74, 0.492], [1.909, 6.156, 4.547], [5.249, 6.999, 3.766], [5.288, 2.569, 5.604], [2.553, 7.193, 1.986], [6.743, 3.865, 7.716], [6.298, 2.288, 1.478], [3.233, 3.181, 1.342], [4.567, 9.325, 2.543], [1.601, 10.192, 6.361], [10.122, 1.21, 4.128], [4.433, 1.659, 3.356], [1.362, 1.424, 2.018], [2.155, 5.605, 8.863], [9.007, 9.806, 3.655], [9.35, 8.583, 6.363], [3.688, 4.227, 3.89], [0.33, 4.109, 3.108], [9.228, 4.735, 9.076], [8.779, 3.692, 1.462], [6.81, 4.614, 10.495], [4.204, 5.165, 6.875], [1.328, 3.849, 5.439], [6.527, 10.67, 3.643], [5.556, 1.436, 8.494], [8.567, 7.562, 0.429], [2.267, 1.563, 4.6], [5.829, 4.789, 2.168], [8.119, 1.955, 6.486], [2.83, 7.607, 7.913], [10.329, 7.31, 4.176], [9.441, 10.563, 8.274], [7.96, 2.209, 9.681], [1.732, 1.412, 9.823], [5.195, 8.072, 6.334], [6.152, 6.996, 8.661], [0.237, 8.729, 1.616], [6.402, 10.166, 0.378], [6.029, 4.854, 4.885], [0.426, 6.777, 9.853], [4.367, 4.026, 9.236], [3.268, 10.31, 8.317], [0.48, 6.311, 7.13], [7.517, 2.736, 4.145], [10.018, 5.855, 1.424], [9.661, 4.027, 6.094], [3.199, 8.178, 4.788]], "Si": [[10.297, 4.273, 1.672], [1.276, 7.078, 8.394], [9.725, 9.009, 7.903], [0.317, 3.112, 6.461]], "Zr": [[1.522, 7.983, 3.431], [2.096, 3.053, 3.288], [3.917, 5.94, 4.991], [0.151, 5.657, 5.293], [10.415, 0.003, 2.326], [7.578, 0.738, 7.986], [7.749, 5.766, 1.396], [4.189, 6.147, 8.764]]}}, "run_times": ["melt and quench on the learned potential PET-MAD-S 1.6 (with VASP's single points, to correct its pressure), 6 runs (98 atoms): 6,102 to 6,523 s each on 4 vCPUs (AMD EPYC).", "r²SCAN+rVV10 relaxation in VASP, 6 runs (98 atoms): 228 to 1,236 s each on 16 vCPUs (AMD EPYC, Intel Xeon).", "r²SCAN response to a field in VASP, 4 runs (98 atoms): 1,321 to 3,057 s each on 16 vCPUs (AMD EPYC).", "r²SCAN+rVV10 force constants in VASP, 4 runs (98 atoms): 581 to 715 s each on 16 vCPUs (AMD EPYC).", "r²SCAN+rVV10 elastic constants in VASP, 5 runs (98 atoms): 765 to 1,216 s each on 16 vCPUs (AMD EPYC).", "HSE06 levels in VASP, 4 runs (98 atoms): 212 to 237 s each on 16 vCPUs (AMD EPYC, Intel Xeon).", "r²SCAN optical spectrum in VASP, 4 runs (98 atoms): 658 to 880 s each on 16 vCPUs (AMD EPYC).", "r²SCAN+rVV10 elastic constants in VASP, with no result: 1,019 s on 16 vCPUs (AMD EPYC)."]}